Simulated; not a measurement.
{"formula": "PrGa", "space_group": "Cmcm", "property": "Bader charges", "method": {"name": "r²SCAN, with Bader's analysis of the density", "program": "our DFT code", "known_error": "In our tests on ten compounds of lanthanides with 4f in the core, our DFT code's charge on the lanthanide was 0.03 to 0.08 e higher than VASP's, and no other element's differed by more."}, "notes": ["A Bader charge is not an oxidation state: in a salt it's usually smaller, and in an alloy it also counts how the atoms share the space.", "Our own script averages the atoms' charges, and gives any maximum of the density on a bond between two like atoms of a non-metal or metalloid to those atoms.", "Electrons between the atoms, as in an electride, count as an atom's unless the density has a maximum there.", "The remaining notes are on the crystal's structure and ground state.", "Pr is calculated as trivalent, with its 4f electrons held in the core, so their moment and levels are left out. Its PAW file is pslibrary's, regenerated with an added f projector that was set by agreement with VASP."], "caution": "The crystal's structure or ground state is in some doubt; see the notes after the results.", "values": {"mean_charges_e": {"Pr": 1.29, "Ga": -1.29}, "mean_basin_volumes_Å3": {"Pr": 25.1, "Ga": 28.9}}, "structure": {"cell": {"a": 4.512, "b": 11.367, "c": 4.211}, "sites": [["Pr", "4c", 0, 0.1402, 0.25], ["Ga", "4c", 0, 0.4314, 0.25]], "relaxed_in": "r²SCAN", "starting_structure": "a calculated one from the Materials Project"}, "ground_state": {"method": "r²SCAN", "program": "our DFT code", "energy_above_hull_meV_per_atom": 0, "magnetic_order_without_4f_moments": "ferromagnetic"}, "notes_on_the_results": {"notes": ["The remaining notes are on the crystal's structure and ground state.", "Learned potentials relaxed some other structures of this formula and put them higher, and DFT didn't calculate them, so one may still be lower.", "DFT often gives a metal weak moments, outside its 4f shells, that the real one lacks, so this one's may not be real."]}, "run_times": {"this_property": ["Our DFT code, r²SCAN single point with Bader charges (4 atoms, 1,944 k-points, spin-polarised): 34 s on 16 vCPUs (AMD EPYC)."]}}